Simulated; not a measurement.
{"formula": "Y2RhIrB2N2", "space_group": "P-4m2", "property": "orbital make-up of the electronic states", "method": {"name": "r²SCAN, with Löwdin's projections of the states", "program": "our DFT code", "known_error": "In our tests on 61 crystals, our DFT code and VASP agreed within 0.05 eV on a centre and 1 point on a share nine times in ten, but another choice of orbitals often changes a share by 10 to 60% of itself, and typically moves a centre by 0.1 eV, or by 0.3 for an early metal's d and 0.7 for a metal's p."}, "notes": ["Our DFT code projects the states on free atoms' orbitals, made orthogonal by Löwdin's method, and our own script averages over energy, so counts and shares are approximate.", "A shell's centre is the mean energy of the middle 80% of its filled states, over all its element's atoms, and its marks are the means around their 10% and 90% points. Its count includes its share of the bonds, so a formally empty shell has one too.", "What a shell has below the lowest energy that is counted, as in the 2s bands of N, O and F, is left out, so its count can be short.", "Energies are from the Fermi level, and states are counted down to −12 eV. A shell may have gaps between its marks, so its centre is a mean and needn't be a level. Weight in a distant band can pull a mark far out, and the centre too.", "Densities of states are of both spins, and are converged to about 5%, except beside narrow peaks and in dips. Those at the Fermi level are averaged over about 0.1 eV, so beside a steep edge they take in its tail.", "The rest of the states lies in shells that aren't named, such as most elements' outer s, or in no orbital, as between the atoms. Most metals' empty p shells aren't projected on, so their neighbours' counts and shares take in part of that weight.", "The d shell of Y is wide enough to take in part of the neighbours' states, so its weight in the filled states and at the Fermi level can be too high.", "These states are calculated without spin–orbit coupling, which would split Ir 5d."], "values": {"filled_shells": {"Y 4d": {"electrons_per_atom": 1.6, "centre_eV": -3.85, "lower_mark_eV": -7.0, "upper_mark_eV": -1.0}, "Rh 4d": {"electrons_per_atom": 8.2, "centre_eV": -3.24, "lower_mark_eV": -6.4, "upper_mark_eV": -1.1}, "Ir 5d": {"electrons_per_atom": 7.9, "centre_eV": -3.47, "lower_mark_eV": -6.6, "upper_mark_eV": -1.1}, "B 2p": {"electrons_per_atom": 2.2, "centre_eV": -4.92, "lower_mark_eV": -7.3, "upper_mark_eV": -1.2}, "N 2p": {"electrons_per_atom": 4.1, "centre_eV": -4.38, "lower_mark_eV": -6.8, "upper_mark_eV": -2.1}}, "states_at_the_fermi_level_per_eV_per_atom": 0.17, "mean_states_per_eV_per_atom_in_ranges_from_the_fermi_level": {"−1.5 to 0 eV": 0.34, "−0.3 to 0 eV": 0.26, "0 to 0.3 eV": 0.12, "0 to 1.5 eV": 0.24}, "shares_at_the_fermi_level_percent": {"Rh 4d": 26, "Y 4d": 25, "Ir 5d": 23, "B 2p": 14, "N 2p": 6, "the rest": 6}, "states_at_the_fermi_level_per_eV_per_atom_of_its_element": {"Y 4d": 0.18, "Rh 4d": 0.36, "Ir 5d": 0.32, "B 2p": 0.094, "N 2p": 0.041}}, "structure": {"cell": {"a": 3.708, "c": 7.442}, "sites": [["Y", "2g", 0, 0.5, 0.3373], ["Rh", "1a", 0, 0, 0], ["Ir", "1b", 0.5, 0.5, 0], ["B", "2g", 0, 0.5, 0.8445], ["N", "2g", 0, 0.5, 0.6436]], "relaxed_in": "r²SCAN", "starting_structure": "a calculated one from the Open Quantum Materials Database"}, "ground_state": {"method": "r²SCAN", "program": "our DFT code", "energy_above_hull_meV_per_atom": 0, "magnetic_order": "none"}, "notes_on_the_results": {"notes": ["Within 1.5 eV of the Fermi level the density of states, per eV and atom and averaged over about 0.1 eV, is highest (0.57) at the lower end of that range. Within 1.5 eV of the Fermi level it is lowest (0.11) at +0.20 eV."]}, "run_times": {"this_property": ["Our DFT code, r²SCAN single point with density of states (8 atoms, 500 k-points, 2,916-point k-mesh for the density of states): 15 s on 16 vCPUs (AMD EPYC)."]}}